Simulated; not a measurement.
{"formula": "Pd(AsF6)Br", "space_group": "P1", "property": "refractive index and optical absorption", "method": {"name": "r²SCAN+rVV10 by independent particles, moved to HSE06's gap, without excitons, local fields, phonons or spin–orbit coupling", "program": "dft", "known_error": "In our tests on 54 crystals with direct gaps over 1.2 eV, it missed the refractive index measured below the gap by 3% on average, while Abbe numbers were about a quarter too high, and absorption near the edge was often only half the measured."}, "notes": ["The onsets share the error of HSE06's gap. We have no test on such crystals, and in our tests on nine compounds of Pd, Pt or Ir without moments, none an oxide, fluoride or chloride, HSE06 missed the measured gap by 0.3 eV on average, either way.", "Coordinates of k are in the reciprocal axes of the conventional cell."], "caution": "Some of these results are doubtful; see the notes after them.", "values": {"refractive_index_at_long_wavelengths": 2.62, "electronic_permittivity": 8.79, "refractive_index_at_589_nm": 1.35, "refractive_index_at_589_nm_by_polarisation": {"along a": 0.64, "at 24° from b": 1.65, "at 32° from c": 1.75}, "birefringence_at_long_wavelengths": 2.967, "birefringence_at_589_nm": 1.113, "abbe_number": null, "onset_of_direct_absorption_at_1_per_μm_eV": 1.52, "onset_above_band_gap_eV": 0.12, "onset_of_direct_absorption_at_10_per_μm_eV": 1.52, "direct_absorption_at_589_nm_per_μm": 33, "efficiency_of_an_ideal_solar_cell_0.5_μm_thick_by_direct_absorption_percent": 28.6}, "structure": {"cell": {"a": 4.672, "b": 5.031, "c": 6.169, "alpha": 101.35, "beta": 90.06, "gamma": 103.2}, "sites": [["Pd", "1a", 0, 0, 0], ["As", "1a", 0.9807, 0.4736, 0.5078], ["Br", "1a", 0.4732, 0.8816, 0.0449], ["F", "1a", 0.0633, 0.1659, 0.3379], ["F", "1a", 0.103, 0.3787, 0.7392], ["F", "1a", 0.3261, 0.6609, 0.4771], ["F", "1a", 0.6368, 0.2888, 0.5459], ["F", "1a", 0.8555, 0.5563, 0.2725], ["F", "1a", 0.9075, 0.789, 0.6722]], "relaxed_in": "r²SCAN+rVV10", "starting_structure": "a calculated one from the Alexandria database"}, "ground_state": {"method": "r²SCAN+rVV10", "program": "dft", "energy_above_hull_meV_per_atom": 92, "magnetic_order": "none"}, "notes_on_the_results": {"notes": ["Every transition is moved up by 1.08 eV, which makes the least direct gap 1.52 eV, as in HSE06. The band gap in HSE06 is 1.40 eV, and without phonons nothing is absorbed between the two.", "The transition across r²SCAN+rVV10's least direct gap, at the zone-boundary point k = (0, 0.5, −0.5), is allowed: its Kane energy 2|p|²/m is 1.99 eV, as a mean over polarisations.", "Some polarisation reaches 1 per μm at 1.52 eV, and at 1.66 eV all of them do, a spread of 0.14 eV. The first polarisation lies along a and the last nearly perpendicular to the ac plane, 90° apart.", "Up to 9 eV, the mean ε₂, smoothed by 0.1 eV, has 6 peaks, of which the lowest in energy and the most prominent are 42 at 1.6 eV, 4.0 at 2.8 eV, 1.4 at 4.2 eV and 1.1 at 5.8 eV.", "Light of 589 nm lies above the direct gap, so the index there is the real part of a complex one, which we haven't tested and which can change fast with the wavelength. The mean index rises by 0.0131 from 656 to 486 nm, for an Abbe number of 26.4, which doesn't count, since the crystal absorbs at or near those wavelengths.", "The mean indices, the absorption, its onsets and the efficiency are from n and k averaged over the three principal polarisations, whose permittivities are the eigenvalues of the complex tensor. The electronic permittivity is the mean of those eigenvalues in the static limit, and so needn't be the mean index squared. At 589 nm the three polarisations have indices of 0.64, 1.65 and 1.75, and coefficients 4πk/λ of 97, 0.54 and 1.5 per μm. The onsets that are given for single polarisations are for linear ones, which needn't be these. Where the polarisations differ much, a real film or powder can be far from their mean, depending on its grains' size and orientation. For the first polarisation, ε₁ is negative, and a flat face would reflect 89% of the light, so the coefficient says how fast light dies away inside the crystal, and not how much of a beam is absorbed. Strong transitions at lower photon energies push at least one polarisation's ε₁ near or below zero there. Local fields and those transitions' lifetimes would move and weaken that resonance, so the values at this wavelength are only rough.", "Sunlight (AM1.5G) offers 32.8 mA/cm² above the band gap of 1.40 eV, of which a film 500 nm thick on a mirror, with no reflection at its front, absorbs 28.2 by direct transitions. With only the radiative loss of a perfect absorber with that gap, a film's efficiency would be 28.6%. That is as uncertain as the absorption near the edge.", "At photon energies where a polarisation has a negative ε₁ and an ε₂ under 0.05, it reflects light and hardly absorbs it, so its k counts as zero in the absorption, the onsets and the efficiency.", "The shift exceeds the gap that it corrects, so the strength of the absorption near the edge is uncertain. Local fields would lower the index and the absorption most for light polarised perpendicular to its layers. In our tests on four layered semiconductors, that index less the one within the layers was 0.2 to 0.6 too high, so a large birefringence may be half the real one, and a small one many times too small or of the wrong sign.", "The remaining notes are on the crystal's structure and ground state.", "In r²SCAN+rVV10, a gap as narrow as this crystal's is often half the real one, or less."]}, "run_times": {"this_property": ["HSE06 single point with band energies (9 atoms, 120 k-points, bands at 4 k-points): 55 s on 16 vCPUs (Intel Xeon).", "r²SCAN+rVV10 single point with independent-particle optics (9 atoms, 252 k-points, 76 bands, k·p interpolation between the k-points): 34 s on 16 vCPUs (Intel Xeon).", "r²SCAN+rVV10 single point with independent-particle optics (9 atoms, 252 k-points, 1 k-point for the optics, 17 empty bands): 25 s on 16 vCPUs (Intel Xeon).", "Together these used 30 vCPU-minutes."]}}